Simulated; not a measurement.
{"formula": "Cs2MoCl6", "space_group": "Fm-3m", "property": "relaxed structure and formation energy", "method": {"name": "r²SCAN+U+rVV10 (U = 2.7 eV on Mo)", "program": "dft", "known_error": "On oxides and halides with a U in our tests, it missed measured formation enthalpies by 0.03 eV per atom and volumes by 2% on average. Its competing phases and elements may have used one too. Put on one zero, their energies agreed within 0.13 meV per atom in nine of ten, but about one magnetic run in fifty ended in another state."}, "notes": ["A learned potential took the relaxation's first steps, and DFT finished it. No distortion of lower symmetry was looked for, except any that an order of spins or orbitals brings, so the crystal may be unstable against one.", "The hull is built from a list of measured and predicted phases of these elements, in the same method. Most of those were relaxed by a learned potential and then loosely by DFT, which in a few left the potential's cell as it was.", "The energies of the metals with a U, and of O₂, F₂ and Cl₂, each have a shift that is fitted to measured formation enthalpies.", "The formation energy is relative to bcc Cs, Mo's fitted energy and Cl₂'s fitted energy.", "Our list of phases has no other structure of this formula, so none was compared.", "r²SCAN+U+rVV10 can choose the wrong magnetic order, or give one to a crystal that really has none."], "caution": "Some of these results are doubtful; see the notes after them.", "values": {"formation_energy_eV_per_atom": -1.756, "energy_above_hull_meV_per_atom": 0, "band_gap_eV": 1.2, "gap_is_direct": false, "least_direct_gap_eV": 1.37, "density_g_per_cm3": 3.6, "volume_Å3_per_atom": 29.45, "magnetic_order": "ferromagnetic", "kind_of_order_is_decided_in_this_method": false, "net_moment_μB_per_formula_unit": 2.0, "dimensions_of_bonding": 3, "is_polar": false, "nearest_neighbours_Å": {"Mo–Cl": 2.4, "Cs–Cl": 3.61}, "neighbours": {"Cs": "12 Cl at 3.61 Å [CsCl₁₂ cuboctahedron]", "Mo": "6 Cl at 2.40 Å [MoCl₆ octahedron]", "Cl": "1 Mo at 2.40 Å and 4 Cs at 3.61 Å"}, "lowest_mixture_of_other_formulas": [{"formula": "Cs3Mo2Cl9", "space_group": "P6_3/mmc", "share_of_atoms": 0.778, "formation_energy_eV_per_atom": -1.822, "structure_is_from": "the Materials Project"}, {"formula": "CsCl3", "space_group": "Pnma", "share_of_atoms": 0.222, "formation_energy_eV_per_atom": -1.248, "structure_is_by_analogy": true}], "energy_above_that_mixture_meV_per_atom": -61}, "measured": ["Measured at an unlisted temperature: a = 10.212 Å (Zeitschrift für Kristallographie - New Crystal Structures 220, 298, 2005; COD 8102884). The relaxed volume is 0.5% smaller. In the measured cell, the relaxed fractional coordinates put every atom within 0.06 Å of its measured place.", "Measured: formation enthalpy -1512 kJ/mol (single crystal, 298 K).", "Measured: volume 29.58 Å³/atom (293 K, diffraction)."], "structure": {"cell": {"a": 10.196}, "sites": [["Cs", "8c", 0.25, 0.25, 0.25], ["Mo", "4a", 0, 0, 0], ["Cl", "24e", 0.2356, 0, 0]], "relaxed_in": "r²SCAN+U+rVV10 (U = 2.7 eV on Mo)", "before_relaxation": {"source": "a measured one from the Crystallography Open Database", "space_group": "Fm-3m", "cell": {"a": 10.212}, "sites": [["Cs", "8c", 0.25, 0.25, 0.25], ["Mo", "4a", 0, 0, 0], ["Cl", "24e", 0.2306, 0, 0]]}}, "notes_on_the_results": {"notes": ["Another state ties with parallel spins, which are shown by convention.", "The relaxed crystal is itself among the listed phases, one from the Materials Project, and the Materials Project or the COD lists a sample in its space group.", "The magnetic order is undecided, since the lowest states are too close to rank with confidence. The spins lie 7.2 Å or more apart and hardly couple, so they would be paramagnetic at all but the lowest temperatures.", "The gap depends on the order: in r²SCAN+U+rVV10 and on the same k-points, another state, with opposed spins and no net moment, has a gap that is 0.14 eV wider.", "Occupations of the d shells' natural orbitals, out of 1 for each spin, with U = 2.7 eV on Mo: Mo, majority 0.99 × 2, 0.43 × 2, 0.29 and minority 0.38 × 2, 0.19, 0.15 × 2.", "The electrons with a U may settle in several states, and this is the lowest that a search found in this cell. The orbitals with a U have less symmetry than the starting structure, and the atoms were free to follow.", "The band gap is indirect, from X to Γ. Both edges of the gap belong to the majority spin. The least direct gap within one spin lies at X.", "The gap in r²SCAN+U+rVV10 may be too narrow, but a U on Mo or W can also open a gap in a crystal that is really a metal."]}, "run_times": {"relaxation_and_ground_state": ["r²SCAN+U+rVV10 single point, 2 runs (9 atoms): 8 s (50 k-points, light settings) and 22 s (4×4×4 k-mesh, spin-polarised) on 4 vCPUs (AMD EPYC).", "r²SCAN+U+rVV10 search for the lowest filling of the orbitals, 2 runs (9 atoms, 2×2×2 k-mesh, spin-polarised, light settings): 11 to 90 s each on 4 vCPUs (AMD EPYC).", "r²SCAN+U+rVV10 single point, 7 runs (9 atoms, spin-polarised): from 7 s (50 k-points, light settings) to 12 s (4×4×4 k-mesh) on 4 vCPUs (AMD EPYC), summing to 65 s.", "r²SCAN+U+rVV10 single point, 2 runs (18 atoms, 32 k-points, spin-polarised, light settings): 9 s each on 16 vCPUs (AMD EPYC).", "r²SCAN+U+rVV10 relaxation, 5 runs (spin-polarised): from 8 s (9 atoms, 5×5×5 k-mesh, 2 steps) to 22 s (18 atoms, 108 k-points, 2 steps) on 16 vCPUs (AMD EPYC), summing to 61 s.", "r²SCAN+U+rVV10 single point with band energies, 2 runs (9 atoms, 6×6×6 k-mesh, spin-polarised): 9 s (bands at 8 k-points) and 17 s (bands at 32 k-points) on 16 vCPUs (AMD EPYC).", "Together these used 41 vCPU-minutes."]}}